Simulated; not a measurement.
{"defect": "interstitial H", "place": "6.2 Å into the orthorhombic Hf₀.₅Zr₀.₅O₂ from interface 2, orthorhombic Hf₀.₅Zr₀.₅O₂(100) over amorphous SiO₂", "stack": "orthorhombic Hf₀.₅Zr₀.₅O₂(100) on amorphous SiO₂", "series": ["interstitial H in a stack of orthorhombic Hf₀.₅Zr₀.₅O₂(100) on amorphous SiO₂, by its depth at interface 1, orthorhombic Hf₀.₅Zr₀.₅O₂(100) under amorphous SiO₂", "interstitial H beside site 57 in a stack of orthorhombic Hf₀.₅Zr₀.₅O₂(100) on amorphous SiO₂, and in stacks of the same bonding, by the share of Zr among Hf and Zr"], "model": "The clean cell has 261 atoms and is 11.3 × 11.3 Å in the plane. It repeats 13 Å of orthorhombic Hf₀.₅Zr₀.₅O₂ and 13 Å of amorphous SiO₂, with no vacuum. The periodic stack has 13 Å of orthorhombic Hf₀.₅Zr₀.₅O₂(100), at its own lattice, and 13 Å of amorphous SiO₂, with two abrupt interfaces and no hydrogen. The crystal's longest axis is normal to the interfaces, so it is polarised along them, and not across them. The glass was melted and quenched between the crystal's faces, with springs to keep the crystal whole, on the learned potential NEP89, and then annealed on the learned potential PET-MAD, while a restraint kept the layers from polarising along the normal. This one was chosen from 8 that r²SCAN relaxed, by their energies, gaps, built-in fields and odd coordinations. It was made with Hf, of which Zr then replaced half, in an ordered pattern. r²SCAN aged it by keeping whichever of 252 local disturbances lowered it, and relaxed its atoms and its period. It is one model of many possible local structures.", "method": "Plane-wave PAW DFT in our DFT code, with waves that fade out about a cutoff of 510 eV and end at 561, the one k-point (¼, ¼, ¼) and 0.01 eV of Gaussian smearing. The meta-GGA r²SCAN and the screened hybrid HSE06 each relaxed all the atoms, at a fixed lattice. The learned potential PET-MAD, which knows no charge, relaxed 74 starts near this site and proposed 29 forms. Rough neutral single points, and then the relaxed states' orbitals, suggested which charges could be stable with the Fermi level between about -0.3 and 5.8 eV on HSE06's scale below. No charge past ±4 was tried, nor past ±2 in a cell that differs from the clean one only by an O atom or an added H. r²SCAN relaxed the likeliest forms, and some that were built by rule, with the charge +1, 0 or −1. In each charge that it held, it also relaxed any new form among the lowest two that another learned potential found from those forms and 32 or more distortions. That search had two rounds, whose starts and forms are counted together, repeats included. The second had more and other distortions, and handed up to twice as many forms to r²SCAN. HSE06 relaxed the lowest of them and further starts, with the charge +1, 0 or −1. Each charge's lowest state was then solved again, in every functional, with a free spin and a search for lower electronic states. A charge counts only if it stays at the defect. Its periodic images are removed by this study's own solution of Komsa and Pasquarello's model, with a Gaussian charge and a fitted dipole between layers of calculated permittivity, lined up at the far atoms. As a check, HSE06 relaxed each state again in a cell of twice the area, without that search. A layer's band edges are calculated apart, in the same functional on a k-mesh, and lined up by the potential at its inner atoms. They are the bulk material's, and lack a thin layer's confinement, though a monolayer's are those of the lone sheet. A crystal's have r²SCAN's shift from spin–orbit coupling, which nothing else has, and a glass's lie in the tails of its bands. No energy has vibrations or temperature.", "known_errors": "Against 10 measured levels of dangling bonds at Si and SiC under SiO₂, HSE06 was 0.58 eV off on average (28% of the gap). That failed our check, as it did no better between like cases than predicting no change. On Si its +1/0 levels were on average 0.31 eV too low (28%), and its 0/−1 levels 0.13 eV too high (12%). On SiC those of a C adatom over a second-layer C, which may not be the measured centre, were 2.01 eV too high (62%). Against 46 measured levels of main-group defects in bulk crystals, placed in the middle of such stacks' channels, HSE06 gave a value for 43, and was 0.13 eV off on average (7% of the gap). That missed our marks, but beat predicting no change between like cases. Against 24 measured levels of transition metals placed likewise, HSE06 was 0.18 eV off on average (13% of the gap). That passed our check. Against 9 measured levels in insulators, which are less surely assigned, HSE06 gave a value for 7, and was 0.54 eV off on average (8% of the insulator's calculated gap), mostly too low. That missed our marks, but beat predicting no change between like cases. Against 36 measured valence offsets at insulators, HSE06 was 0.73 eV off on average (36% of their size), mostly too low. That missed our marks, but beat predicting no change between like cases. HSE06's isotropic hyperfine couplings were a median of 22% from 9 measured ones. That missed our marks, but beat predicting no change between like cases. A 4×4 k-mesh moved r²SCAN's formation energies of seven defects by up to 0.03 eV (about 1%) in a stack on Si that is 12 Å wide, and a Si vacancy's by 0.18 eV (about 5%) in one of 11 Å. The search for forms had one round unless the method says two, and it can miss a lower one, above all in a glass. After one round, a harder search put some charge over 0.1 eV lower in r²SCAN in 18 of 70 random defects, by 0.55 eV on average (19% of those formation energies) and up to 1.3. After two, a third round did so in 8 of 50 others, by 0.47 eV on average (23% of those formation energies) and up to 1.0. A state with fewer than two unpaired electrons had our DFT code's light search for lower electronic states, and its standard one lowered none of 180 such states. In 139 defects, VASP's r²SCAN levels on the same structures differed by 0.02 eV on average (0.8% of the first layer's HSE06 gap).", "notes": ["In charge −1 the atoms ended in different forms in HSE06 and r²SCAN, so part of their difference is one of structure.", "In HSE06's charge 0 the H is no atom or hydride, but still a proton on an anion, and each electron beyond charge +1 lies on the stack's own atoms beside it.", "In charge +1 it lies 4.1 Å into the orthorhombic Hf₀.₅Zr₀.₅O₂ from interface 1, orthorhombic Hf₀.₅Zr₀.₅O₂(100) under amorphous SiO₂."], "conventions": "Edges, levels and orbitals count from each functional's own valence edge of orthorhombic Hf₀.₅Zr₀.₅O₂, where that layer comes nearest to the defect. A formation energy has the Fermi level there, and exchanges atoms with H₂ molecules. Atoms keep their numbers in the clean stack. The near atoms' places count from the defect's centre, with z across the layers. Each is at its periodic image nearest that, so a bond may cross the cell's edge. An IAO charge is an atom's charge in our DFT code's intrinsic atomic orbitals. A distortion includes any shift of whole layers against each other, which so small a cell can exaggerate.", "band_edges_eV": {"HSE06": {"orthorhombic Hf₀.₅Zr₀.₅O₂": {"valence": 0.0, "conduction": 5.57}, "amorphous SiO₂": {"valence": -0.36, "conduction": 7.11}}, "HISS": {"orthorhombic Hf₀.₅Zr₀.₅O₂": {"valence": 0.0, "conduction": 6.44}, "amorphous SiO₂": {"valence": -0.38, "conduction": 8.16}}, "TASK": {"orthorhombic Hf₀.₅Zr₀.₅O₂": {"valence": 0.0, "conduction": 5.2}, "amorphous SiO₂": {"valence": -0.34, "conduction": 8.16}}, "r²SCAN": {"orthorhombic Hf₀.₅Zr₀.₅O₂": {"valence": 0.0, "conduction": 4.45}, "amorphous SiO₂": {"valence": -0.25, "conduction": 6.11}}, "G₀W₀ from HSE06, in the bulk crystal, on HSE06's scale, with no like correction to the defect's levels": {"known_error": "G₀W₀'s edges aren't shown to be better than the hybrids'. It has no vertex terms or vibrations, its gap of Si is 1.41 eV, or 26% over the 1.12 measured at room temperature, and a start from r²SCAN made seven crystals' gaps 6 to 15% narrower.", "orthorhombic Hf₀.₅Zr₀.₅O₂": {"valence": -0.77, "conduction": 5.62}}}, "lowest held charges as the Fermi level rises through the gap of orthorhombic Hf₀.₅Zr₀.₅O₂": {"HSE06": ["+1", "−1"], "HISS": ["+1", "−1"], "TASK": ["+1", "−1"], "r²SCAN": ["+1", "−1"]}, "charge_transition_levels": [{"charges": "+1/0", "eV": {"HSE06": 5.3, "HISS": 6.07, "TASK": 4.84, "r²SCAN": 4.4}, "against orthorhombic Hf₀.₅Zr₀.₅O₂": {"in the gap": ["HSE06", "HISS", "TASK", "r²SCAN"]}, "in_HSE06": {"both_charges_can_be_the_lowest": false, "mass_weighted_distortion_angstrom_root_u": 6.3, "note": "The two charges differ in their bonds, so the distortion and any relaxation energy include that rebonding, which may have a barrier.", "from the edges of orthorhombic Hf₀.₅Zr₀.₅O₂, eV": {"over_valence": 5.3, "under_conduction": 0.27}, "from the edges of amorphous SiO₂, eV": {"over_valence": 5.66, "under_conduction": 1.81}, "at the fixed atoms of charge 0": {"vertical_level_eV": 3.95, "relaxation_energy_eV": 1.35}, "eV in a cell of twice the area": 5.3}}, {"charges": "+1/−1", "eV": {"HSE06": 3.9, "HISS": 4.56, "TASK": 3.39, "r²SCAN": 3.05}, "against orthorhombic Hf₀.₅Zr₀.₅O₂": {"in the gap": ["HSE06", "HISS", "TASK", "r²SCAN"]}, "in_HSE06": {"both_charges_can_be_the_lowest": true, "mass_weighted_distortion_angstrom_root_u": 7.4, "note": "The two charges differ in their bonds, so the distortion and any relaxation energy include that rebonding, which may have a barrier.", "from the edges of orthorhombic Hf₀.₅Zr₀.₅O₂, eV": {"over_valence": 3.9, "under_conduction": 1.67}, "from the edges of amorphous SiO₂, eV": {"over_valence": 4.26, "under_conduction": 3.21}, "eV in a cell of twice the area": 3.89}}, {"charges": "0/−1", "eV": {"HSE06": 2.5, "HISS": 3.05, "TASK": 1.93, "r²SCAN": 1.71}, "against orthorhombic Hf₀.₅Zr₀.₅O₂": {"in the gap": ["HSE06", "HISS", "TASK", "r²SCAN"]}, "in_HSE06": {"both_charges_can_be_the_lowest": false, "mass_weighted_distortion_angstrom_root_u": 7.9, "note": "The two charges differ in their bonds, so the distortion and any relaxation energy include that rebonding, which may have a barrier.", "from the edges of orthorhombic Hf₀.₅Zr₀.₅O₂, eV": {"over_valence": 2.5, "under_conduction": 3.07}, "from the edges of amorphous SiO₂, eV": {"over_valence": 2.86, "under_conduction": 4.61}, "at the fixed atoms of charge −1": {"vertical_level_eV": 0.47, "relaxation_energy_eV": 2.03}, "eV in a cell of twice the area": 2.49}}], "U = E(q+1) + E(q−1) − 2E(q), in eV, by q": {"0": {"HSE06": -2.8, "HISS": -3.02, "TASK": -2.91, "r²SCAN": -2.69}}, "charge_states": [{"charge": "+1", "formation_energy_eV": {"HSE06": -2.78, "HISS": -3.39, "r²SCAN": -1.94}, "in_HSE06": {"net_spin_moment_mu_B": 0, "atoms": [{"atom": "H262", "bonds_angstrom": {"O94": 0.969}, "iao_charge": 0.36}], "new_bonds_angstrom": {"O94–H262": 0.97}, "largest_move_of_a_host_atom_angstrom": {"within 5 Å": 0.17, "beyond": 0.07}, "included_correction_for_periodic_images_eV": 0.01, "near_atoms_angstrom": {"O54": [0.82, 0.36, -0.56], "Hf27": [1.96, -1.04, 0.36], "Hf18": [-0.51, 0.13, -2.27], "O61": [-0.75, 1.8, 1.44], "O62": [-2.2, -0.38, -0.96], "O57": [0.27, -2.24, 0.91], "O72": [-1.08, 1.88, -1.19], "O81": [1.35, 0.13, 2.09], "Zr22": [0.71, 2.42, 0.05], "O73": [-1.85, -0.49, 1.67], "O86": [-0.31, -1.93, -1.75], "Zr23": [-1.57, -2.13, 0.0], "Hf29": [-2.5, 1.22, 0.38], "Hf38": [-0.45, 0.38, 3.07], "H262": [-1.09, -1.88, 2.61], "O99": [1.33, 0.22, -3.26], "O78": [3.42, -0.37, -1.17], "O94": [-0.51, -1.9, 3.39]}}, "change of HSE06's formation energy in a cell of twice the area, eV": 0.01, "higher_forms_without_the_electronic_search": {"HSE06": [{"eV_higher": 0.22, "net_spin_moment_mu_B": 0, "new_bonds_angstrom": {"Zr22–H262": 2.42, "Hf27–H262": 2.25, "O81–H262": 0.98}}], "r²SCAN": [{"eV_higher": 0.05, "net_spin_moment_mu_B": 0, "new_bonds_angstrom": {"O54–H262": 0.97}}, {"eV_higher": 0.19, "net_spin_moment_mu_B": 0, "new_bonds_angstrom": {"Zr22–H262": 2.44, "Hf27–H262": 2.25, "O81–H262": 0.99}}, {"eV_higher": 0.3, "net_spin_moment_mu_B": 0, "new_bonds_angstrom": {"Zr32–H262": 2.28, "Hf38–H262": 2.47, "O57–H262": 0.99}}]}}, {"charge": "0", "formation_energy_eV": {"HSE06": 2.52, "HISS": 2.68, "r²SCAN": 2.46}, "in_HSE06": {"net_spin_moment_mu_B": 1, "atoms": [{"atom": "H262", "bonds_angstrom": {"O54": 1.004}, "iao_charge": 0.3}, {"atom": "Zr23", "bonds_angstrom": {"O57": 2.095, "O70": 2.181, "O62": 2.199, "O86": 2.209, "O52": 2.226, "O76": 2.249, "O73": 2.301}, "iao_charge": 1.39, "iao_charge_in_the_clean_stack": 1.62}], "new_bonds_angstrom": {"O54–H262": 1.0}, "largest_move_of_a_host_atom_angstrom": {"within 5 Å": 0.24, "beyond": 0.09}, "hirshfeld_spins": {"Zr23": 0.41, "O54": 0.07, "H262": 0.07, "Hf18": 0.07}, "hyperfine_couplings_MHz": [{"atom": "O54", "isotope": "O-17", "isotropic": -82.6, "principal_values": [-104.1, -72.1, -71.7]}, {"atom": "Zr23", "isotope": "Zr-91", "isotropic": 43.0, "principal_values": [7.6, 58.7, 62.6]}, {"atom": "H262", "isotope": "H-1", "isotropic": 10.6, "principal_values": [-9.3, -6.1, 47.4]}, {"atom": "O62", "isotope": "O-17", "isotropic": -10.6, "principal_values": [-24.8, -3.9, -3.1]}], "localised_orbitals": [{"eV": 4.3, "spin": "up", "filling": 1.0, "share_on_the_near_atoms": 0.83, "largest_shares": {"Zr23": 0.32, "H262": 0.18, "O62": 0.07, "O54": 0.06}}], "included_correction_for_periodic_images_eV": 0.0, "near_atoms_angstrom": {"H262": [0.0, 0.0, 0.0], "O54": [0.82, 0.33, -0.48], "O61": [-0.72, 1.77, 1.4], "Hf27": [2.08, -1.14, 0.43], "Hf18": [-0.6, 0.1, -2.34], "O57": [0.32, -2.23, 0.9], "O72": [-1.04, 1.86, -1.21], "O81": [1.39, 0.08, 2.1], "O73": [-1.92, -0.45, 1.65], "Zr23": [-1.58, -2.04, 0.02], "O86": [-0.33, -1.9, -1.79], "Zr22": [0.7, 2.54, 0.09], "O62": [-2.39, -0.33, -1.1], "Hf29": [-2.5, 1.2, 0.36], "Hf38": [-0.45, 0.24, 3.06], "O99": [1.29, 0.24, -3.24], "O78": [3.37, -0.36, -1.14], "O70": [-3.01, -2.79, 1.49], "O52": [-1.44, -4.18, -0.56], "O76": [-3.42, -2.65, -1.11]}}, "change of HSE06's formation energy in a cell of twice the area, eV": 0.01, "higher_forms_without_the_electronic_search": {"HSE06": [{"eV_higher": 0.09, "net_spin_moment_mu_B": 1, "new_bonds_angstrom": {"Zr32–H262": 2.22, "O57–H262": 1.0}}], "r²SCAN": [{"eV_higher": 0.16, "net_spin_moment_mu_B": 1, "new_bonds_angstrom": {"Zr32–H262": 2.22, "O57–H262": 1.0}}, {"eV_higher": 0.25, "net_spin_moment_mu_B": 1, "new_bonds_angstrom": {"Zr31–H262": 2.34, "Hf38–H262": 2.23}}]}}, {"charge": "−1", "formation_energy_eV": {"HSE06": 5.02, "HISS": 5.73, "r²SCAN": 4.17}, "in_HSE06": {"net_spin_moment_mu_B": 0, "atoms": [{"atom": "H262", "bonds_angstrom": {"Zr34": 1.942, "Hf30": 1.992}, "bond_angles_degrees": [106.3], "iao_charge": -0.22}], "new_bonds_angstrom": {"Hf30–H262": 1.99, "Zr34–H262": 1.94, "Hf40–O55": 2.38}, "largest_move_of_a_host_atom_angstrom": {"within 5 Å": 0.58, "beyond": 0.15}, "localised_orbitals": [{"eV": 0.85, "spin": "both", "filling": 1.0, "share_on_the_near_atoms": 0.85, "largest_shares": {"H262": 0.35, "O55": 0.11, "O70": 0.1, "O84": 0.07}}], "included_correction_for_periodic_images_eV": -0.01, "near_atoms_angstrom": {"O54": [0.82, 0.36, -0.56], "Hf27": [1.95, -1.04, 0.38], "Hf18": [-0.51, 0.13, -2.24], "O61": [-0.73, 1.77, 1.42], "O57": [0.24, -2.22, 0.89], "O62": [-2.23, -0.35, -0.95], "O72": [-1.06, 1.89, -1.21], "O81": [1.35, 0.09, 2.1], "Zr22": [0.7, 2.44, 0.06], "O73": [-1.95, -0.46, 1.62], "O86": [-0.34, -1.92, -1.74], "Zr23": [-1.63, -2.1, 0.08], "Hf29": [-2.49, 1.29, 0.41], "Hf38": [-0.48, 0.25, 3.07], "O99": [1.33, 0.24, -3.27], "O78": [3.41, -0.36, -1.16], "H262": [-4.02, -1.43, 0.61], "Zr34": [-3.74, -1.11, 2.5], "Hf30": [-4.74, -3.28, 0.45]}}, "change of HSE06's formation energy in a cell of twice the area, eV": 0.0, "higher_forms_without_the_electronic_search": {"r²SCAN": [{"eV_higher": 0.05, "net_spin_moment_mu_B": 0, "new_bonds_angstrom": {"Hf30–H262": 1.98, "Zr34–H262": 1.95, "Hf40–O55": 2.39}}, {"eV_higher": 0.19, "net_spin_moment_mu_B": 0, "new_bonds_angstrom": {"Zr22–O81": 2.4, "Hf27–H262": 1.99, "Zr32–H262": 1.94}}, {"eV_higher": 0.25, "net_spin_moment_mu_B": 0, "new_bonds_angstrom": {"Zr11–O54": 2.36, "Hf18–H262": 2.07, "Zr23–H262": 1.94}}, {"eV_higher": 0.34, "net_spin_moment_mu_B": 0, "new_bonds_angstrom": {"Zr22–O81": 2.72, "Zr22–H262": 1.93, "Hf27–H262": 1.97}, "broken_bonds_angstrom": {"Zr22–O80": 2.87}}]}}], "agreement_of_the_functionals": {"formation_energies_of_one_sign": "3 of 3"}, "run_times": ["r²SCAN relaxation in our DFT code, 18 runs (261 to 262 atoms): 116 to 2,185 s each on 16 vCPUs (AMD EPYC, AMD EPYC 9755, Intel Xeon).", "search of the defect's forms with the learned potential PET-MAD, 2 runs (262 atoms): 307 to 366 s each on 16 vCPUs (AMD EPYC, Intel Xeon).", "r²SCAN single point with a search for lower states in our DFT code, 6 runs (261 to 262 atoms): 239 to 772 s each on 16 vCPUs (AMD EPYC, AMD EPYC 9755, Intel Xeon, Intel Xeon 6975P-C).", "r²SCAN rough single points on the proposed forms in our DFT code, 8 runs (262 atoms): 110 to 697 s each on 16 vCPUs (AMD EPYC, AMD EPYC 9755, Intel Xeon, Intel Xeon 6975P-C).", "relaxations with a learned potential, and not DFT, 6 runs (262 atoms): 9 to 14 s each on one shared H100.", "r²SCAN relaxation in our DFT code, 8 runs (262 atoms): 14 to 18 s each on one H100.", "HSE06 relaxation in our DFT code, 5 runs (261 to 262 atoms): 552 to 1,072 s each on 16 vCPUs (AMD EPYC, Intel Xeon).", "HSE06 single point with a search for lower states in our DFT code (261 atoms): 51 s on one H200.", "HSE06 relaxation in our DFT code, 3 runs (262 atoms): 1,800 to 3,422 s each on 32 vCPUs (Intel Xeon).", "HSE06 single point with a search for lower states in our DFT code, 5 runs (262 atoms): 1,405 to 3,332 s each on 32 vCPUs (Intel Xeon).", "HISS single point with a search for lower states in our DFT code, 3 runs (262 atoms): 1,517 to 2,022 s each on 32 vCPUs (AMD EPYC, Intel Xeon).", "HISS single point with a search for lower states in our DFT code (261 atoms): 76 s on one H100.", "TASK single point with a search for lower states in our DFT code, 4 runs (261 to 262 atoms): 261 to 807 s each on 16 vCPUs (AMD EPYC, Intel Xeon).", "HSE06 relaxation in our DFT code (522 atoms): 51 s on one H200.", "HSE06 relaxation in our DFT code, 3 runs (523 atoms): 2,003 to 3,118 s each on 60 vCPUs (AMD EPYC)."]}